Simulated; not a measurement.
{"series": "AlBrI* → AlI* + Br*, on the clean faces of conductors", "what_changes": "the face", "about": "These values are gathered from the members' own records, and the series may have further members that aren't given here. A pair of members is compared in the methods that have both. The methods disagree on it if two put it in opposite orders, each by more than any stated margin, and it's otherwise too close to tell if one is within that margin. Signs are counted likewise. A percentage is null where the mean size is within the margin. Agreement between methods doesn't show that they're right.", "quantities": [{"quantity": "the reaction's energy, in eV", "methods_and_checks": ["Plane-wave PAW DFT. rev-vdW-DF2 made the structures and vibrations, from starts that learned potentials proposed, and r²SCAN+rVV10, optB88-vdW and RPBE are single points on those structures. optB88-vdW is close kin to rev-vdW-DF2, so their agreement shows little, and RPBE has no dispersion, so it binds large fragments too weakly. A star marks what is adsorbed. Each fragment is alone in its cell on a clean face, where a film that grows is crowded and rough. Energies are electronic, with no zero-point energy unless they say so. Against 9 binding energies of H, O and small molecules on Ru, Rh and Ir, derived from measurements, the mean absolute error was 0.33 eV (29% of the mean size) in rev-vdW-DF2, 0.49 (43%) in r²SCAN+rVV10, 0.33 (29%) in optB88-vdW and 0.29 (25%) in RPBE. In rev-vdW-DF2, all of them were too strong. RPBE's error is mostly that of NH₃ and two alkanes, which it binds too weakly or not at all. In rev-vdW-DF2, 7 differences between them of over 0.2 eV (0.61 on average) were 25% off, and 100% had the right sign. So rev-vdW-DF2 missed our pass mark (0.2 eV and 25%, with differences under 50% off and 85% right in sign). Trends between faces are barely tested. No measured case had a halogen, a precursor or a large ligand, or was on Mo or a compound. In all 26 whole reactions that were checked against tabulated enthalpies (of metal halides, carbonyls and RuO₄), all four methods put the way from the gaseous precursor to the film too far uphill, by a mean 1.6 to 1.9 eV a molecule (47% to 57% of the mean size). Their spread doesn't show this error, and how it's shared among the steps is unknown."], "members": [{"member": "Al₃Sc(111)", "rev-vdW-DF2": -0.12, "r²SCAN+rVV10": -0.21, "optB88-vdW": -0.1, "RPBE": -0.17}, {"member": "Al₃Ta(110)", "note": "AlI* moves an atom of the slab by 0.86 Å, so it doesn't simply lie on the face as that was cut.", "rev-vdW-DF2": 0.42, "r²SCAN+rVV10": 0.58, "optB88-vdW": 0.39, "RPBE": 0.42}, {"member": "Al₃Ti(110)", "rev-vdW-DF2": 0.36, "r²SCAN+rVV10": 0.36, "optB88-vdW": 0.34, "RPBE": 0.25}, {"member": "D0₂₃-ZrAl₃(110)", "rev-vdW-DF2": 0.1, "r²SCAN+rVV10": 0.04, "optB88-vdW": 0.1, "RPBE": 0.02}, {"member": "γ-TiAl(110)", "rev-vdW-DF2": 0.22, "r²SCAN+rVV10": 0.25, "optB88-vdW": 0.21, "RPBE": 0.18}], "agreement": {"margin": 0.05, "all methods but RPBE": {"on_each_member's_sign": {"agree": 4, "disagree": 0, "too_close_to_tell": 1}, "on_each_pair's_order": {"agree": 9, "disagree": 0, "too_close_to_tell": 1}}, "all methods": {"on_each_member's_sign": {"agree": 4, "disagree": 0, "too_close_to_tell": 1}, "on_each_pair's_order": {"agree": 9, "disagree": 0, "too_close_to_tell": 1}}, "r²SCAN+rVV10 against rev-vdW-DF2": {"on_each_member's_sign": {"agree": 4, "disagree": 0, "too_close_to_tell": 1}, "on_each_pair's_order": {"agree": 10, "disagree": 0}, "mean_difference": 0.008, "mean_absolute_difference_as_percent_of_the_mean_size": 27.9, "mean_absolute_difference_in_changes_between_members_as_percent_of_their_mean_size": 44.0}, "optB88-vdW against rev-vdW-DF2": {"on_each_member's_sign": {"agree": 5, "disagree": 0}, "on_each_pair's_order": {"agree": 9, "disagree": 0, "too_close_to_tell": 1}, "mean_difference": -0.008, "mean_absolute_difference_as_percent_of_the_mean_size": 6.6, "mean_absolute_difference_in_changes_between_members_as_percent_of_their_mean_size": 9.0}, "RPBE against rev-vdW-DF2": {"on_each_member's_sign": {"agree": 4, "disagree": 0, "too_close_to_tell": 1}, "on_each_pair's_order": {"agree": 10, "disagree": 0}, "mean_difference": -0.056, "mean_absolute_difference_as_percent_of_the_mean_size": 23.0, "mean_absolute_difference_in_changes_between_members_as_percent_of_their_mean_size": 19.4}}}, {"quantity": "the barrier, as the rise from the reactants to the highest of them, the top and the products, in eV", "methods_and_checks": ["Plane-wave PAW DFT. rev-vdW-DF2 made the structures and vibrations, from starts that learned potentials proposed, and r²SCAN+rVV10, optB88-vdW and RPBE are single points on those structures. optB88-vdW is close kin to rev-vdW-DF2, so their agreement shows little, and RPBE has no dispersion, so it binds large fragments too weakly. A star marks what is adsorbed. Each fragment is alone in its cell on a clean face, where a film that grows is crowded and rough. Energies are electronic, with no zero-point energy unless they say so. Against 15 barriers of small molecules on Ru, Rh, Ir and NiAl, derived from measurements (three are those of functionals that match molecular beams, one of them RPBE), the mean absolute error was 0.41 eV (46% of the mean size) in rev-vdW-DF2, 0.50 (55%) in r²SCAN+rVV10, 0.35 (39%) in optB88-vdW and 0.16 (18%) in RPBE. On average rev-vdW-DF2 put the 7 from the gas 0.56 eV (77%) too low, the 5 splittings on the surface 0.29 eV (31%) too low and the 3 recombinations 0.28 eV (22%) too high. In rev-vdW-DF2, 29 differences between them of over 0.2 eV (0.87 on average) were 58% off, and 86% had the right sign. So rev-vdW-DF2 missed our pass mark (0.2 eV and 25%, with differences under 50% off and 85% right in sign). RPBE met it. Trends between faces are barely tested. No measured case had a halogen, a precursor or a large ligand, or was on Mo or a silicide. In all 26 whole reactions that were checked against tabulated enthalpies (of metal halides, carbonyls and RuO₄), all four methods put the way from the gaseous precursor to the film too far uphill, by a mean 1.6 to 1.9 eV a molecule (47% to 57% of the mean size). Their spread doesn't show this error, and how it's shared among the steps is unknown."], "members": [{"member": "Al₃Sc(111)", "rev-vdW-DF2": 0.16, "r²SCAN+rVV10": 0.16, "optB88-vdW": 0.15, "RPBE": 0.12}, {"member": "Al₃Ta(110)", "note": "AlI* moves an atom of the slab by 0.86 Å, so it doesn't simply lie on the face as that was cut.", "rev-vdW-DF2": 0.42, "r²SCAN+rVV10": 0.58, "optB88-vdW": 0.41, "RPBE": 0.45}, {"member": "Al₃Ti(110)", "rev-vdW-DF2": 0.36, "r²SCAN+rVV10": 0.38, "optB88-vdW": 0.34, "RPBE": 0.32}, {"member": "D0₂₃-ZrAl₃(110)", "rev-vdW-DF2": 0.27, "r²SCAN+rVV10": 0.3, "optB88-vdW": 0.26, "RPBE": 0.24}, {"member": "γ-TiAl(110)", "rev-vdW-DF2": 0.3, "r²SCAN+rVV10": 0.34, "optB88-vdW": 0.28, "RPBE": 0.3}], "agreement": {"margin": 0.05, "all methods but RPBE": {"on_each_member's_sign": {"agree": 5, "disagree": 0}, "on_each_pair's_order": {"agree": 8, "disagree": 0, "too_close_to_tell": 2}}, "all methods": {"on_each_member's_sign": {"agree": 5, "disagree": 0}, "on_each_pair's_order": {"agree": 8, "disagree": 0, "too_close_to_tell": 2}}, "r²SCAN+rVV10 against rev-vdW-DF2": {"on_each_member's_sign": {"agree": 5, "disagree": 0}, "on_each_pair's_order": {"agree": 8, "disagree": 0, "too_close_to_tell": 2}, "mean_difference": 0.05, "mean_absolute_difference_as_percent_of_the_mean_size": 16.6, "mean_absolute_difference_in_changes_between_members_as_percent_of_their_mean_size": 55.7}, "optB88-vdW against rev-vdW-DF2": {"on_each_member's_sign": {"agree": 5, "disagree": 0}, "on_each_pair's_order": {"agree": 9, "disagree": 0, "too_close_to_tell": 1}, "mean_difference": -0.014, "mean_absolute_difference_as_percent_of_the_mean_size": 4.6, "mean_absolute_difference_in_changes_between_members_as_percent_of_their_mean_size": 4.9}, "RPBE against rev-vdW-DF2": {"on_each_member's_sign": {"agree": 5, "disagree": 0}, "on_each_pair's_order": {"agree": 8, "disagree": 0, "too_close_to_tell": 2}, "mean_difference": -0.016, "mean_absolute_difference_as_percent_of_the_mean_size": 9.3, "mean_absolute_difference_in_changes_between_members_as_percent_of_their_mean_size": 29.5}}}]}